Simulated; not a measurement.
{"formula": "DyRu4B4", "space_group": "I4_1/acd", "property": "plasma frequency and Fermi velocity", "method": {"name": "r²SCAN", "program": "Our DFT code and BoltzTraP2 26.3.1", "known_error": "In our tests on 28 metals, its plasma frequencies missed the measured ones by 13% in the median and were mostly too high, most of all in the magnets Fe and FeSn, at 1.7 and 2.6 times the measured."}, "notes": ["BoltzTraP2 interpolated the bands from 851 irreducible k-points. The sums over the Fermi surface are at 300 K, without spin–orbit coupling. The plasma frequency is Drude's, unscreened. All electrons are taken to have one mean free path λ, which isn't calculated. Correlations that make electrons heavier are left out.", "The remaining notes are on the crystal's structure and ground state.", "Dy is calculated as trivalent, with its 4f electrons held in the core, so their moment and levels are left out. Its PAW file is pslibrary's, regenerated with an added f projector that was set by agreement with VASP."], "structure": {"origin_choice": 2, "cell": {"a": 7.441, "c": 14.978}, "sites": [["Dy", "8b", 0, 0.25, 0.125], ["Ru", "32g", 0.1153, 0.1018, 0.4366], ["B", "32g", 0.1411, 0.0828, 0.2936]], "relaxed_in": "r²SCAN", "starting_structure": "a calculated one from the Materials Project"}, "values": {"plasma_frequency_eV": 2.23, "rms_fermi_velocity_1e5_m_per_s": 1.64, "resistivity_times_mean_free_path_1e-16_ohm_m2": 17.4, "lowest_plasma_frequency_eV": 1.86, "highest_plasma_frequency_eV": 2.4, "resistivity_times_mean_free_path_along_best_axis_1e-16_ohm_m2": 15.2, "resistivity_times_mean_free_path_along_worst_axis_1e-16_ohm_m2": 24.3}, "ground_state": {"method": "r²SCAN", "program": "our DFT code", "energy_above_hull_meV_per_atom": 0, "magnetic_order_without_4f_moments": "none"}, "notes_on_the_results": {"notes": ["The plasma frequency is 2.40 eV in the ab plane and 1.86 along c, with a root mean square of 2.23. On their own k-mesh, these sums have 0.82 states per eV and atom at the Fermi level.", "The resistivity times λ is 15.2 × 10⁻¹⁶ Ω m² in the ab plane and 24.3 along c, with a harmonic mean of 17.4."]}, "run_times": {"this_property": ["Our DFT code, r²SCAN single point with band energies, 10 runs (36 atoms, 147 k-points): from 20 s (bands at 27 k-points) to 2.5 min (bands at 320 k-points) on 16 vCPUs (AMD EPYC), summing to 14 min.", "BoltzTraP2, band interpolation and Boltzmann transport, 5 runs (36 atoms, 13 bands): from 3 s (66 irreducible k-points) to 10 s (851 irreducible k-points) on 4 vCPUs (AMD EPYC), summing to 24 s.", "Together these used 3.7 vCPU-hours."]}}